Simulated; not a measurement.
{"material": "VPd₂ on Ge(001)", "family": "metallic compounds on silicon and germanium", "design": {"semiconductor": "Ge", "face": "(001)", "contact": "VPd2"}, "name": "VPd₂ on Ge(001)", "semiconductor": "Ge", "semiconductor_face": "(001)", "contact": "VPd2", "contact_structure": "relaxed from COD 1523676", "contact_space_group": "Immm", "spin": "none, so any magnetic order is left out", "terminating_element": null, "segregated_element": null, "method": "Periodic cells of alternating semiconductor and contact, each with two interfaces and its own orientation of the contact, which takes the strain. The learned potential PET-MAD chose each cell's endings and arrangement. Our DFT code then relaxed all but the semiconductor's middle in r²SCAN (PAW, 480 eV). A barrier joins r²SCAN's Fermi level to the bulk's HSE06 band edges through the electrostatic potential in that middle, with spin–orbit coupling in the valence edge. It and the interface energy are means of the cell's two interfaces. The interface energy is against the bulk semiconductor and the strained contact, whose strain energy is the learned potential's, at the chemical potentials given, which are in the middle of any range that is left free, and against the pure element for any added atoms. That with no reservoir has each cell at the potentials that favour it least, of those that the two crystals allow. A relaxation has settled once its forces are under 0.12 eV/Å and the next step promises under 0.03 eV, or once they are under 0.35 eV/Å and two steps have gained under 0.03 eV.", "check_against_measurements": {"summary": "This method failed its comparison with measurements on such contacts. Against published barriers of 12 compound contacts on Si and Ge, half of them sputtered nitrides and most with one reading, it was 0.30 eV off (root mean square). The difference between two contacts was 0.36 eV off, which is worse than the 0.26 eV of predicting none, and had the right sign in only 7 of 18 pairs that differ by 0.2 eV or more. Three of the nitrides, including the worst miss, had an amorphous layer at the interface, which the calculation lacks, but it fails without them too. SiGe and interface energies are unchecked. So these values are this method's, and aren't known to be a real contact's.", "properties": {}}, "known_limit": "In the comparison with measurements, six of the seven contacts on Ge whose electron barriers were calculated under 0.35 eV measure 0.49 to 0.60 eV. So a low calculated electron barrier on Ge, or a high one for holes, is probably not a real contact's.", "notes": ["every interface is clean and at 0 K; the search lets the outer 3 to 4 Å of each crystal mix, which for a reactive metal can take up most or all of the contact, as that may be only 11 Å thick", "the search is short and can miss the lowest arrangement, and the barriers have no image lowering or band bending", "the k-mesh is shifted to leave out the zone's centre, so states at a band's very edge aren't sampled; a negative barrier means that the Fermi level lies in the band, and its size is rough", "VASP supplied the band edges' small steps from the k-mesh to the true extrema, and the spin–orbit shift"], "caution": "Some of these results are doubtful; see the notes after them.", "electron_barrier_eV": 0.66, "hole_barrier_eV": -0.01, "hse06_band_gap_eV": 0.65, "interface_energy_J_per_m2": 0.01, "interface_energy_with_no_reservoir_J_per_m2": 0.37, "values_are": "means over the cells", "cells_without_a_result": 0, "barrier_standard_error_eV": 0.07, "barrier_standard_error_is": "from the 0.14 eV by which such a contact's cells usually scatter", "chemical_potentials_against_the_elements_eV": {"Ge": 0.0, "V": -0.42, "Pd": -0.21}, "cells": [{"contact_face": "(001)", "contact_strains_percent": [6.4, -1.6], "area_angstrom2": 64.4, "formula": "Ge73Pd51V18", "electron_barrier_eV": 0.71, "hole_barrier_eV": -0.06, "interface_energy_J_per_m2": -0.26, "rough_electron_barriers_at_the_semiconductors_upper_and_lower_faces_from_the_field_in_its_middle_eV": [0.61, 0.81], "k_mesh": [4, 4, 1], "largest_force_eV_per_angstrom": 0.028, "relaxation_settled": true, "thickest_mixed_layer_angstrom": 5.6, "contact_atoms": 69, "contact_atoms_over_3.6_angstrom_from_the_semiconductors": 29, "structure_from_the_learned_potential": {"lattice_angstrom": [[8.027, 0.0, 0.0], [0.0, 8.027, 0.0], [0.159, 3.037, 40.365]], "species": ["V", "V", "V", "V", "V", "V", "Pd", "Pd", "Pd", "Pd", "Pd", "Pd", "Ge", "Ge", "Pd", "Pd", "Pd", "Pd", "Ge", "Ge", "Pd", "Ge", "Pd", "Pd", "Pd", "Ge", "Ge", "Ge", "Ge", "Ge", "Ge", "Ge", "Ge", "Ge", "Ge", "Ge", "Ge", "Ge", "Ge", "Ge", "Ge", "Ge", "Ge", "Ge", "Ge", "Ge", "Ge", "Ge", "Ge", "Ge", "Ge", "Ge", "Ge", "Ge", "Ge", "Ge", "Ge", "Ge", "Ge", "Ge", "Ge", "Ge", "Ge", "Ge", "Ge", "Ge", "Ge", "Ge", "Ge", "Ge", "Ge", "Ge", "Ge", "Ge", "Ge", "Ge", "Ge", "Ge", "Ge", "Ge", "Ge", "Ge", "Ge", "Pd", "Ge", "Pd", "Pd", "Ge", "Pd", "Ge", "Pd", "Ge", "Ge", "Pd", "Pd", "Ge", "Pd", "Pd", "Ge", "Pd", "Pd", "Pd", "Pd", "Ge", "Ge", "Ge", "V", "V", "V", "V", "V", "V", "Pd", "Pd", "Pd", "Pd", "Pd", "Pd", "Pd", "Pd", "Pd", "Pd", "Pd", "Pd", "V", "V", "V", "V", "V", "V", "Pd", "Pd", "Pd", "Pd", "Pd", "Pd", "Pd", "Pd", "Pd", "Pd", "Pd", "Pd"], "cartesian_positions_angstrom": [[2.063, 4.088, -15.728], [6.078, 4.121, -15.676], [2.054, 6.772, -15.621], [2.061, 1.453, -15.613], [6.091, 6.8, -15.588], [6.075, 1.392, -15.56], [4.075, 2.751, -14.298], [3.964, 0.089, -14.258], [0.15, 0.082, -14.219], [3.983, 5.448, -14.226], [0.128, 5.445, -14.229], [0.081, 2.727, -14.117], [2.101, 4.064, -13.221], [6.1, 4.093, -13.146], [6.074, 6.676, -12.936], [5.969, 1.484, -12.689], [2.254, 1.586, -12.402], [1.974, 6.632, -12.393], [4.173, 7.829, -11.816], [0.082, 0.666, -11.781], [4.159, 3.9, -11.635], [7.757, 5.891, -11.3], [1.476, 4.15, -10.891], [6.82, 3.414, -10.804], [5.463, 6.059, -10.175], [5.09, 1.783, -10.139], [2.933, 6.007, -9.976], [2.556, 1.985, -9.895], [6.032, 4.257, -8.606], [5.887, 7.911, -8.626], [2.071, 7.944, -8.574], [2.038, 4.016, -8.427], [7.987, 8.029, -7.252], [7.999, 4.061, -7.104], [4.085, 3.986, -7.088], [3.999, 8.002, -7.048], [4.017, 5.996, -5.661], [4.022, 1.988, -5.662], [-0.002, 6.075, -5.699], [-0.012, 1.996, -5.734], [6.02, 2.007, -4.257], [6.02, 6.02, -4.257], [2.007, 2.007, -4.257], [2.007, 6.02, -4.257], [6.02, 4.013, -2.838], [6.02, 8.027, -2.838], [2.007, 4.013, -2.838], [2.007, 8.027, -2.838], [0.0, 0.0, -1.419], [0.0, 4.013, -1.419], [4.013, 0.0, -1.419], [4.013, 4.013, -1.419], [0.0, 2.007, 0.0], [0.0, 6.02, 0.0], [4.013, 2.007, 0.0], [4.013, 6.02, 0.0], [2.007, 6.02, 1.419], [2.007, 2.007, 1.419], [6.02, 6.02, 1.419], [6.02, 2.007, 1.419], [2.007, 8.027, 2.838], [2.007, 4.013, 2.838], [6.02, 8.027, 2.838], [6.02, 4.013, 2.838], [4.013, 4.013, 4.257], [4.013, 0.0, 4.257], [8.027, 4.013, 4.257], [8.027, 0.0, 4.257], [4.024, 6.013, 5.724], [3.996, 2.008, 5.644], [8.044, 6.035, 5.737], [8.003, 1.996, 5.649], [5.996, 1.964, 7.059], [1.983, 1.959, 7.026], [6.024, 6.03, 7.196], [2.037, 6.006, 7.204], [6.149, 3.934, 8.538], [1.889, 3.896, 8.519], [5.971, 0.064, 8.611], [2.068, 8.075, 8.606], [8.087, 5.711, 10.164], [3.876, 3.274, 9.944], [0.009, 0.43, 9.952], [8.022, 3.141, 10.02], [4.037, 0.714, 10.055], [5.742, 4.684, 10.893], [2.447, 7.222, 11.612], [1.985, 3.248, 11.653], [6.934, 6.949, 12.147], [6.428, 2.649, 12.173], [0.462, 1.318, 12.216], [0.932, 5.383, 12.578], [4.51, 6.1, 12.563], [4.737, 0.741, 12.49], [4.312, 3.594, 13.025], [2.437, 0.785, 13.59], [6.97, 4.565, 13.84], [2.246, 6.376, 14.369], [6.214, 7.934, 14.362], [1.86, 3.268, 14.168], [4.721, 5.724, 15.143], [0.433, 0.503, 15.21], [4.045, 0.541, 15.403], [7.962, 2.948, 15.567], [4.231, 3.157, 15.476], [0.143, 5.933, 15.635], [6.224, 7.178, 16.821], [2.211, 1.961, 16.839], [6.249, 4.393, 16.841], [6.164, 1.708, 16.833], [2.223, 4.448, 16.771], [2.274, 7.158, 16.903], [4.238, 5.807, 17.95], [0.229, 5.808, 18.125], [4.206, 0.454, 18.088], [0.239, 0.461, 18.001], [4.232, 3.145, 18.105], [0.22, 3.138, 18.102], [2.228, 7.139, 19.448], [6.238, 7.151, 19.435], [2.217, 1.794, 19.458], [6.243, 1.796, 19.441], [2.235, 4.469, 19.453], [6.234, 4.478, 19.462], [0.215, 0.452, 20.742], [4.234, 0.455, 20.778], [0.218, 3.133, 20.78], [4.232, 3.129, 20.782], [0.211, 5.807, 20.794], [4.236, 5.809, 20.739], [2.222, 7.146, 22.074], [6.242, 7.146, 22.075], [2.223, 1.798, 22.114], [6.243, 1.797, 22.096], [2.218, 4.472, 22.116], [6.244, 4.466, 22.114], [0.21, 0.458, 23.456], [4.245, 0.463, 23.466], [0.214, 3.132, 23.473], [4.24, 3.134, 23.458], [0.197, 5.803, 23.513], [4.248, 5.805, 23.428]]}, "structure_relaxed_in_r2scan": {"lattice_angstrom": [[8.027, 0.0, 0.0], [0.0, 8.027, 0.0], [0.161, 3.112, 40.414]], "species": ["V", "V", "V", "V", "V", "V", "Pd", "Pd", "Pd", "Pd", "Pd", "Pd", "Ge", "Ge", "Pd", "Pd", "Pd", "Pd", "Ge", "Ge", "Pd", "Ge", "Pd", "Pd", "Pd", "Ge", "Ge", "Ge", "Ge", "Ge", "Ge", "Ge", "Ge", "Ge", "Ge", "Ge", "Ge", "Ge", "Ge", "Ge", "Ge", "Ge", "Ge", "Ge", "Ge", "Ge", "Ge", "Ge", "Ge", "Ge", "Ge", "Ge", "Ge", "Ge", "Ge", "Ge", "Ge", "Ge", "Ge", "Ge", "Ge", "Ge", "Ge", "Ge", "Ge", "Ge", "Ge", "Ge", "Ge", "Ge", "Ge", "Ge", "Ge", "Ge", "Ge", "Ge", "Ge", "Ge", "Ge", "Ge", "Ge", "Ge", "Ge", "Pd", "Ge", "Pd", "Pd", "Ge", "Pd", "Ge", "Pd", "Ge", "Ge", "Pd", "Pd", "Ge", "Pd", "Pd", "Ge", "Pd", "Pd", "Pd", "Pd", "Ge", "Ge", "Ge", "V", "V", "V", "V", "V", "V", "Pd", "Pd", "Pd", "Pd", "Pd", "Pd", "Pd", "Pd", "Pd", "Pd", "Pd", "Pd", "V", "V", "V", "V", "V", "V", "Pd", "Pd", "Pd", "Pd", "Pd", "Pd", "Pd", "Pd", "Pd", "Pd", "Pd", "Pd"], "cartesian_positions_angstrom": [[2.054, 4.062, -15.762], [6.068, 4.071, -15.719], [2.062, 6.758, -15.628], [2.077, 1.386, -15.655], [6.087, 6.785, -15.629], [6.05, 1.34, -15.612], [4.078, 2.711, -14.334], [3.971, 0.047, -14.279], [0.155, 0.045, -14.288], [4.012, 5.399, -14.266], [0.11, 5.401, -14.291], [0.039, 2.692, -14.216], [2.082, 4.025, -13.262], [6.121, 4.07, -13.169], [6.096, 6.681, -12.965], [5.992, 1.485, -12.674], [2.198, 1.574, -12.435], [1.979, 6.632, -12.552], [4.158, 7.778, -11.841], [0.078, 0.464, -11.854], [4.127, 3.836, -11.688], [7.756, 5.945, -11.244], [1.476, 4.214, -10.923], [6.739, 3.466, -10.798], [5.414, 6.072, -10.176], [5.102, 1.741, -10.163], [2.853, 6.054, -9.939], [2.578, 2.011, -9.93], [6.04, 4.314, -8.576], [5.88, 7.896, -8.581], [2.049, 8.004, -8.579], [2.067, 4.022, -8.44], [7.985, 8.033, -7.23], [8.02, 4.059, -7.109], [4.101, 3.999, -7.084], [3.974, 8.014, -7.04], [4.014, 6.006, -5.655], [4.022, 2.0, -5.66], [0.001, 6.071, -5.697], [-0.012, 2.005, -5.727], [6.02, 2.007, -4.257], [6.02, 6.02, -4.257], [2.007, 2.007, -4.257], [2.007, 6.02, -4.257], [6.02, 4.013, -2.838], [6.02, 8.027, -2.838], [2.007, 4.013, -2.838], [2.007, 8.027, -2.838], [0.0, 0.0, -1.419], [0.0, 4.013, -1.419], [4.013, 0.0, -1.419], [4.013, 4.013, -1.419], [0.0, 2.007, 0.0], [0.0, 6.02, 0.0], [4.013, 2.007, 0.0], [4.013, 6.02, 0.0], [2.007, 6.02, 1.419], [2.007, 2.007, 1.419], [6.02, 6.02, 1.419], [6.02, 2.007, 1.419], [2.007, 8.027, 2.838], [2.007, 4.013, 2.838], [6.02, 8.027, 2.838], [6.02, 4.013, 2.838], [4.013, 4.013, 4.257], [4.013, 0.0, 4.257], [8.027, 4.013, 4.257], [8.027, 0.0, 4.257], [4.033, 6.0, 5.697], [4.006, 2.013, 5.651], [8.056, 6.028, 5.728], [8.01, 2.005, 5.658], [6.0, 1.986, 7.08], [1.996, 1.981, 7.039], [6.022, 6.015, 7.166], [2.062, 5.984, 7.167], [6.228, 3.96, 8.553], [1.939, 3.921, 8.537], [5.939, 0.036, 8.552], [2.087, 8.045, 8.54], [8.161, 5.662, 10.476], [3.83, 3.206, 10.052], [-0.002, 0.132, 9.864], [8.072, 3.203, 10.021], [4.034, 0.635, 10.046], [5.726, 4.638, 10.904], [2.464, 7.096, 11.582], [1.925, 3.042, 11.75], [6.817, 6.862, 12.285], [6.494, 2.647, 12.216], [0.338, 1.108, 12.077], [0.962, 5.148, 12.794], [4.449, 6.032, 12.654], [4.77, 0.712, 12.473], [4.293, 3.502, 12.982], [2.424, 0.822, 13.407], [6.807, 4.56, 13.931], [2.168, 6.584, 14.351], [6.198, 8.023, 14.424], [2.005, 3.132, 14.331], [4.542, 5.704, 15.224], [0.44, 0.606, 15.216], [3.961, 0.585, 15.348], [8.002, 3.045, 15.618], [4.311, 3.182, 15.523], [0.099, 6.002, 15.619], [6.177, 7.226, 16.825], [2.205, 1.981, 16.906], [6.276, 4.456, 16.842], [6.169, 1.748, 16.802], [2.213, 4.542, 16.753], [2.256, 7.147, 16.905], [4.24, 5.845, 17.986], [0.211, 5.853, 18.12], [4.184, 0.495, 18.053], [0.241, 0.506, 18.009], [4.227, 3.188, 18.096], [0.208, 3.173, 18.141], [2.229, 7.183, 19.452], [6.226, 7.19, 19.437], [2.226, 1.832, 19.485], [6.218, 1.829, 19.428], [2.229, 4.514, 19.436], [6.218, 4.515, 19.465], [0.205, 0.497, 20.76], [4.233, 0.492, 20.8], [0.211, 3.156, 20.811], [4.228, 3.164, 20.806], [0.205, 5.841, 20.81], [4.228, 5.844, 20.767], [2.213, 7.18, 22.091], [6.242, 7.171, 22.091], [2.22, 1.828, 22.141], [6.234, 1.828, 22.095], [2.213, 4.502, 22.118], [6.236, 4.494, 22.126], [0.205, 0.483, 23.454], [4.239, 0.487, 23.469], [0.202, 3.16, 23.481], [4.24, 3.159, 23.488], [0.203, 5.833, 23.501], [4.224, 5.842, 23.438]]}}, {"contact_face": "(001)", "contact_strains_percent": [4.4, 0.3], "area_angstrom2": 64.4, "formula": "Ge61Pd51V18", "electron_barrier_eV": 0.66, "hole_barrier_eV": -0.01, "interface_energy_J_per_m2": 0.03, "depth_of_the_deepest_atom_whose_bonding_differs_from_the_bulks_angstrom": 4.3, "k_mesh": [6, 2, 1], "largest_force_eV_per_angstrom": 0.059, "relaxation_settled": true, "thickest_mixed_layer_angstrom": 3.0, "contact_atoms": 69, "contact_atoms_over_3.6_angstrom_from_the_semiconductors": 34, "structure_from_the_learned_potential": {"lattice_angstrom": [[4.013, 4.013, 0.0], [-8.027, 8.027, 0.0], [2.842, -0.064, 36.612]], "species": ["V", "V", "V", "V", "V", "V", "Pd", "Pd", "Pd", "Pd", "Pd", "Pd", "Ge", "Pd", "Ge", "Ge", "Pd", "Pd", "Ge", "Pd", "Pd", "Pd", "Pd", "Ge", "Pd", "Ge", "Ge", "Ge", "Ge", "Ge", "Ge", "Ge", "Ge", "Ge", "Ge", "Ge", "Ge", "Ge", "Ge", "Ge", "Ge", "Ge", "Ge", "Ge", "Ge", "Ge", "Ge", "Ge", "Ge", "Ge", "Ge", "Ge", "Ge", "Ge", "Ge", "Ge", "Ge", "Ge", "Ge", "Ge", "Ge", "Ge", "Ge", "Ge", "Ge", "Ge", "Ge", "Ge", "Ge", "Ge", "Ge", "Ge", "Ge", "Ge", "Ge", "Pd", "Ge", "Pd", "Pd", "Pd", "Pd", "Ge", "Pd", "Ge", "Pd", "Ge", "Ge", "Ge", "Pd", "Pd", "Pd", "Pd", "Pd", "Pd", "V", "V", "V", "V", "V", "V", "Pd", "Pd", "Pd", "Pd", "Pd", "Pd", "Pd", "Pd", "Pd", "Pd", "Pd", "Pd", "V", "V", "V", "V", "V", "V", "Pd", "Pd", "Pd", "Pd", "Pd", "Pd", "Pd", "Pd", "Pd", "Pd", "Pd", "Pd"], "cartesian_positions_angstrom": [[0.033, 5.752, -14.461], [-1.95, 3.744, -14.468], [0.621, 1.056, -14.314], [-2.631, 8.398, -14.176], [-4.549, 6.537, -14.172], [2.772, 3.217, -14.203], [2.189, 5.631, -13.0], [-0.111, 7.856, -12.849], [-2.013, 5.712, -12.842], [-2.942, 10.781, -12.734], [-5.221, 9.004, -12.746], [0.244, 3.604, -12.852], [-4.514, 6.22, -11.65], [-2.853, 8.086, -11.686], [0.402, 1.208, -11.724], [0.178, 5.76, -11.401], [2.682, 3.487, -11.268], [-1.655, 3.326, -10.858], [-4.778, 9.369, -10.289], [-4.228, 4.305, -10.116], [-2.429, 10.084, -9.964], [-2.007, 6.049, -10.02], [0.772, 2.112, -9.463], [2.253, 4.102, -8.857], [0.677, 5.926, -8.976], [-2.13, 8.037, -8.552], [-2.004, 4.089, -8.551], [-5.988, 7.946, -8.524], [0.086, 3.948, -7.251], [4.019, 4.062, -7.142], [-0.062, 8.035, -7.126], [-4.054, 8.023, -7.032], [0.003, 2.022, -5.686], [0.008, 5.969, -5.734], [-4.012, 6.007, -5.661], [-4.015, 10.073, -5.688], [-2.007, 10.033, -4.257], [2.007, 2.007, -4.257], [2.007, 6.02, -4.257], [-2.007, 6.02, -4.257], [-6.02, 8.027, -2.838], [2.007, 4.013, -2.838], [-2.007, 4.013, -2.838], [-2.007, 8.027, -2.838], [0.0, 8.027, -1.419], [-4.013, 8.027, -1.419], [4.013, 4.013, -1.419], [0.0, 4.013, -1.419], [-4.013, 6.02, 0.0], [-4.013, 10.033, 0.0], [0.0, 2.007, 0.0], [0.0, 6.02, 0.0], [2.007, 6.02, 1.419], [-2.007, 6.02, 1.419], [-2.007, 10.033, 1.419], [2.007, 2.007, 1.419], [-2.007, 4.013, 2.838], [-2.007, 8.027, 2.838], [-6.02, 8.027, 2.838], [2.007, 4.013, 2.838], [4.013, 4.013, 4.257], [0.0, 4.013, 4.257], [0.0, 8.027, 4.257], [-4.013, 8.027, 4.257], [0.033, 1.974, 5.681], [0.014, 6.029, 5.724], [-3.979, 6.004, 5.652], [-4.083, 10.07, 5.709], [-6.016, 6.087, 6.994], [2.065, 5.903, 7.126], [-2.028, 5.886, 7.151], [1.959, 2.245, 7.259], [-2.243, 8.044, 8.269], [-5.895, 8.052, 8.472], [-0.922, 3.636, 8.664], [1.529, 4.222, 8.864], [-4.123, 11.848, 9.574], [-2.79, 5.053, 9.472], [-3.952, 7.761, 9.986], [-5.706, 9.982, 10.264], [-1.132, 7.29, 10.291], [1.121, 6.478, 10.177], [-0.692, 1.783, 10.878], [-4.846, 5.596, 10.792], [-6.505, 7.31, 11.358], [0.924, 3.709, 11.477], [-2.186, 5.733, 11.863], [-4.029, 9.396, 11.961], [-1.196, 3.732, 12.871], [3.118, 3.627, 12.792], [0.45, 6.139, 12.71], [-1.816, 8.479, 12.819], [-4.204, 6.846, 12.901], [1.202, 1.519, 12.955], [-6.573, 6.964, 14.212], [-3.612, 4.493, 14.278], [0.97, 3.821, 14.361], [-1.833, 6.273, 14.355], [-1.184, 1.633, 14.36], [-4.468, 9.119, 14.39], [0.532, 6.122, 15.517], [3.249, 3.369, 15.569], [-2.091, 8.71, 15.519], [-1.402, 4.025, 15.588], [1.218, 1.362, 15.594], [-4.157, 6.751, 15.565], [0.913, 3.735, 16.982], [-4.437, 9.062, 17.016], [-1.798, 6.392, 17.002], [-1.134, 1.7, 16.985], [-6.46, 7.035, 16.988], [-3.781, 4.407, 16.976], [1.229, 1.356, 18.296], [-4.126, 6.714, 18.322], [-1.461, 4.064, 18.319], [3.259, 3.365, 18.318], [-2.102, 8.723, 18.311], [0.527, 6.082, 18.306], [0.881, 3.738, 19.619], [-4.412, 9.015, 19.653], [-1.809, 6.431, 19.662], [-1.142, 1.73, 19.621], [-6.412, 7.02, 19.652], [-3.814, 4.406, 19.644], [1.223, 1.356, 20.966], [-4.092, 6.69, 21.174], [-1.484, 4.098, 21.088], [3.268, 3.344, 21.037], [-2.107, 8.755, 21.175], [0.531, 6.087, 21.074]]}, "structure_relaxed_in_r2scan": {"lattice_angstrom": [[4.013, 4.013, 0.0], [-8.027, 8.027, 0.0], [2.805, -0.085, 36.578]], "species": ["V", "V", "V", "V", "V", "V", "Pd", "Pd", "Pd", "Pd", "Pd", "Pd", "Ge", "Pd", "Ge", "Ge", "Pd", "Pd", "Ge", "Pd", "Pd", "Pd", "Pd", "Ge", "Pd", "Ge", "Ge", "Ge", "Ge", "Ge", "Ge", "Ge", "Ge", "Ge", "Ge", "Ge", "Ge", "Ge", "Ge", "Ge", "Ge", "Ge", "Ge", "Ge", "Ge", "Ge", "Ge", "Ge", "Ge", "Ge", "Ge", "Ge", "Ge", "Ge", "Ge", "Ge", "Ge", "Ge", "Ge", "Ge", "Ge", "Ge", "Ge", "Ge", "Ge", "Ge", "Ge", "Ge", "Ge", "Ge", "Ge", "Ge", "Ge", "Ge", "Ge", "Pd", "Ge", "Pd", "Pd", "Pd", "Pd", "Ge", "Pd", "Ge", "Pd", "Ge", "Ge", "Ge", "Pd", "Pd", "Pd", "Pd", "Pd", "Pd", "V", "V", "V", "V", "V", "V", "Pd", "Pd", "Pd", "Pd", "Pd", "Pd", "Pd", "Pd", "Pd", "Pd", "Pd", "Pd", "V", "V", "V", "V", "V", "V", "Pd", "Pd", "Pd", "Pd", "Pd", "Pd", "Pd", "Pd", "Pd", "Pd", "Pd", "Pd"], "cartesian_positions_angstrom": [[0.097, 5.782, -14.357], [-1.961, 3.71, -14.353], [0.678, 1.014, -14.316], [-2.632, 8.386, -14.18], [-4.473, 6.592, -14.148], [2.803, 3.188, -14.254], [2.344, 5.525, -12.983], [-0.265, 7.984, -12.829], [-2.071, 5.718, -12.828], [-2.87, 10.75, -12.758], [-5.213, 9.041, -12.742], [0.378, 3.548, -12.776], [-4.562, 6.203, -11.61], [-2.932, 8.061, -11.648], [0.486, 1.215, -11.707], [0.206, 5.832, -11.52], [2.822, 3.458, -11.207], [-1.723, 3.331, -10.922], [-4.834, 9.304, -10.231], [-4.24, 4.349, -10.065], [-2.49, 10.075, -9.962], [-1.95, 6.03, -10.046], [0.759, 2.18, -9.48], [2.303, 4.132, -8.863], [0.68, 5.906, -9.036], [-2.175, 8.006, -8.558], [-2.025, 4.072, -8.559], [-6.041, 7.917, -8.467], [0.078, 3.959, -7.281], [3.987, 4.051, -7.085], [-0.089, 8.032, -7.134], [-4.08, 8.01, -7.017], [0.005, 2.04, -5.678], [-0.002, 5.969, -5.73], [-4.014, 6.0, -5.649], [-4.014, 10.048, -5.668], [-2.007, 10.033, -4.257], [2.007, 2.007, -4.257], [2.007, 6.02, -4.257], [-2.007, 6.02, -4.257], [-6.02, 8.027, -2.838], [2.007, 4.013, -2.838], [-2.007, 4.013, -2.838], [-2.007, 8.027, -2.838], [0.0, 8.027, -1.419], [-4.013, 8.027, -1.419], [4.013, 4.013, -1.419], [0.0, 4.013, -1.419], [-4.013, 6.02, 0.0], [-4.013, 10.033, 0.0], [0.0, 2.007, 0.0], [0.0, 6.02, 0.0], [2.007, 6.02, 1.419], [-2.007, 6.02, 1.419], [-2.007, 10.033, 1.419], [2.007, 2.007, 1.419], [-2.007, 4.013, 2.838], [-2.007, 8.027, 2.838], [-6.02, 8.027, 2.838], [2.007, 4.013, 2.838], [4.013, 4.013, 4.257], [0.0, 4.013, 4.257], [0.0, 8.027, 4.257], [-4.013, 8.027, 4.257], [0.029, 1.987, 5.707], [0.074, 6.048, 5.69], [-3.986, 5.99, 5.636], [-4.084, 10.066, 5.712], [-6.014, 6.072, 6.997], [2.071, 6.009, 7.182], [-1.99, 5.948, 7.07], [1.98, 2.295, 7.282], [-2.21, 8.024, 8.289], [-5.838, 8.063, 8.425], [-0.985, 3.979, 8.44], [1.472, 4.356, 8.94], [-4.18, 11.94, 9.293], [-2.845, 5.18, 9.536], [-3.951, 7.769, 10.014], [-5.635, 10.069, 10.237], [-1.048, 7.275, 10.286], [1.337, 6.738, 10.36], [-0.605, 1.65, 10.958], [-4.912, 5.582, 10.824], [-6.644, 7.27, 11.084], [0.896, 3.646, 11.552], [-2.21, 5.857, 11.899], [-4.072, 9.38, 11.983], [-1.411, 3.694, 12.78], [3.146, 3.586, 12.831], [0.308, 6.062, 12.669], [-1.851, 8.46, 12.842], [-4.347, 6.916, 12.884], [1.377, 1.336, 12.926], [-6.605, 6.913, 14.299], [-3.641, 4.499, 14.235], [0.886, 3.688, 14.262], [-1.896, 6.236, 14.362], [-1.094, 1.658, 14.308], [-4.423, 9.136, 14.434], [0.559, 6.049, 15.438], [3.195, 3.373, 15.575], [-2.093, 8.675, 15.55], [-1.417, 3.994, 15.513], [1.199, 1.336, 15.587], [-4.167, 6.708, 15.565], [0.867, 3.72, 16.974], [-4.467, 9.032, 17.012], [-1.771, 6.347, 16.978], [-1.154, 1.701, 16.971], [-6.495, 7.011, 16.973], [-3.759, 4.34, 16.942], [1.219, 1.348, 18.292], [-4.14, 6.684, 18.311], [-1.451, 4.038, 18.319], [3.227, 3.364, 18.319], [-2.094, 8.701, 18.29], [0.521, 6.039, 18.304], [0.873, 3.713, 19.64], [-4.418, 9.008, 19.66], [-1.794, 6.404, 19.649], [-1.144, 1.706, 19.635], [-6.43, 6.999, 19.645], [-3.805, 4.368, 19.625], [1.22, 1.333, 20.95], [-4.091, 6.667, 21.119], [-1.481, 4.071, 21.069], [3.237, 3.344, 21.049], [-2.095, 8.719, 21.14], [0.539, 6.059, 21.073]]}}, {"contact_face": "(103)", "contact_strains_percent": [0.3, -2.2], "area_angstrom2": 64.4, "formula": "Ge64Pd44V17", "electron_barrier_eV": 0.71, "hole_barrier_eV": -0.06, "interface_energy_J_per_m2": 0.21, "rough_electron_barriers_at_the_semiconductors_upper_and_lower_faces_from_the_field_in_its_middle_eV": [0.63, 0.79], "depth_of_the_deepest_atom_whose_bonding_differs_from_the_bulks_angstrom": 4.2, "k_mesh": [4, 4, 1], "largest_force_eV_per_angstrom": 0.082, "relaxation_settled": true, "thickest_mixed_layer_angstrom": 2.6, "contact_atoms": 61, "contact_atoms_over_3.6_angstrom_from_the_semiconductors": 27, "structure_from_the_learned_potential": {"lattice_angstrom": [[8.027, 0.0, 0.0], [0.0, 8.027, 0.0], [-1.216, -3.385, 35.851]], "species": ["V", "V", "Pd", "V", "Pd", "Pd", "Pd", "Pd", "Pd", "Ge", "Ge", "Pd", "Ge", "Pd", "Ge", "Pd", "Pd", "Pd", "Pd", "Ge", "Ge", "Ge", "Ge", "Ge", "Ge", "Ge", "Ge", "Ge", "Ge", "Ge", "Ge", "Ge", "Ge", "Ge", "Ge", "Ge", "Ge", "Ge", "Ge", "Ge", "Ge", "Ge", "Ge", "Ge", "Ge", "Ge", "Ge", "Ge", "Ge", "Ge", "Ge", "Ge", "Ge", "Ge", "Ge", "Ge", "Ge", "Ge", "Ge", "Ge", "Ge", "Ge", "Ge", "Ge", "Ge", "Ge", "Ge", "Ge", "Ge", "Ge", "Ge", "Ge", "Ge", "Ge", "Ge", "Pd", "Pd", "Pd", "Ge", "Pd", "Pd", "Pd", "Ge", "Pd", "Pd", "Ge", "Ge", "V", "V", "V", "Pd", "Pd", "Pd", "Pd", "Pd", "Pd", "V", "V", "Pd", "Pd", "Pd", "V", "V", "V", "Pd", "Pd", "Pd", "Pd", "Pd", "Pd", "V", "V", "V", "Pd", "Pd", "Pd", "Pd", "Pd", "Pd", "V", "V", "V", "Pd", "Pd", "Pd"], "cartesian_positions_angstrom": [[6.647, 1.203, -14.713], [3.913, 3.992, -14.671], [1.271, 1.107, -14.532], [1.251, 6.471, -14.411], [3.84, 6.533, -14.437], [6.474, 3.784, -14.427], [1.226, 3.848, -14.435], [6.705, 6.646, -14.246], [4.01, 1.346, -14.207], [8.008, 0.398, -12.534], [4.976, 7.701, -12.498], [2.523, 5.073, -12.358], [7.815, 3.916, -12.349], [2.443, 7.727, -12.257], [3.925, 3.069, -12.28], [5.361, 5.214, -12.248], [6.112, 2.005, -12.169], [1.636, 2.312, -12.009], [8.04, 6.178, -11.582], [1.956, 6.077, -10.105], [6.167, 5.98, -10.005], [2.703, 2.016, -9.822], [5.325, 2.021, -9.818], [2.078, 4.066, -8.58], [5.944, 7.993, -8.578], [2.068, 8.017, -8.554], [5.978, 4.021, -8.516], [8.012, 0.022, -7.195], [0.024, 3.986, -7.175], [4.011, 4.084, -7.06], [4.014, 7.973, -7.057], [4.013, 6.026, -5.615], [4.012, 2.017, -5.692], [0.001, 6.02, -5.736], [0.004, 2.002, -5.706], [6.02, 2.007, -4.257], [6.02, 6.02, -4.257], [2.007, 2.007, -4.257], [2.007, 6.02, -4.257], [6.02, 4.013, -2.838], [6.02, 8.027, -2.838], [2.007, 4.013, -2.838], [2.007, 8.027, -2.838], [0.0, 0.0, -1.419], [0.0, 4.013, -1.419], [4.013, 0.0, -1.419], [4.013, 4.013, -1.419], [0.0, 2.007, 0.0], [0.0, 6.02, 0.0], [4.013, 2.007, 0.0], [4.013, 6.02, 0.0], [2.007, 6.02, 1.419], [2.007, 2.007, 1.419], [6.02, 6.02, 1.419], [6.02, 2.007, 1.419], [2.007, 8.027, 2.838], [2.007, 4.013, 2.838], [6.02, 8.027, 2.838], [6.02, 4.013, 2.838], [4.013, 4.013, 4.257], [4.013, 0.0, 4.257], [8.027, 4.013, 4.257], [8.027, 0.0, 4.257], [4.0, 6.022, 5.688], [3.987, 2.001, 5.658], [8.009, 6.038, 5.691], [8.052, 1.997, 5.735], [5.96, 2.041, 7.098], [1.991, 6.048, 7.125], [5.998, 6.103, 7.136], [2.07, 1.938, 7.21], [6.031, 4.085, 8.521], [1.92, 4.046, 8.562], [5.904, 0.08, 8.625], [2.213, 7.957, 8.755], [3.949, 5.771, 9.08], [3.99, 2.789, 9.156], [7.953, 3.15, 9.714], [0.0, 0.448, 9.877], [4.14, 0.256, 10.352], [5.646, 4.325, 10.998], [2.406, 4.398, 11.053], [0.019, 4.875, 11.431], [6.626, 7.106, 11.492], [1.48, 1.796, 11.549], [4.049, 6.214, 11.583], [3.99, 2.333, 11.658], [1.352, 7.107, 11.689], [6.607, 1.795, 11.738], [5.394, 0.525, 13.434], [2.831, 0.42, 13.434], [8.04, 3.29, 13.45], [8.042, 0.509, 13.475], [2.635, 5.712, 13.545], [5.412, 5.868, 13.607], [5.337, 3.17, 13.578], [0.018, 5.961, 13.675], [2.628, 3.116, 13.714], [1.305, 4.454, 15.52], [3.987, 1.756, 15.483], [6.678, 7.196, 15.514], [4.04, 7.136, 15.546], [6.708, 4.499, 15.541], [1.335, 1.792, 15.478], [6.722, 1.868, 15.501], [1.41, 7.199, 15.51], [4.053, 4.506, 15.562], [8.003, 3.126, 17.46], [2.668, 0.468, 17.466], [5.356, 5.801, 17.474], [2.686, 5.819, 17.494], [5.35, 3.128, 17.504], [8.043, 0.494, 17.478], [5.391, 0.51, 17.491], [0.045, 5.864, 17.482], [2.71, 3.177, 17.492], [6.643, 1.792, 19.478], [1.356, 7.15, 19.424], [3.994, 4.47, 19.474], [1.365, 4.498, 19.406], [4.018, 1.834, 19.426], [6.725, 7.17, 19.423], [4.037, 7.179, 19.435], [6.743, 4.465, 19.443], [1.325, 1.869, 19.445]]}, "structure_relaxed_in_r2scan": {"lattice_angstrom": [[8.027, 0.0, 0.0], [0.0, 8.027, 0.0], [-1.218, -3.332, 35.863]], "species": ["V", "V", "Pd", "V", "Pd", "Pd", "Pd", "Pd", "Pd", "Ge", "Ge", "Pd", "Ge", "Pd", "Ge", "Pd", "Pd", "Pd", "Pd", "Ge", "Ge", "Ge", "Ge", "Ge", "Ge", "Ge", "Ge", "Ge", "Ge", "Ge", "Ge", "Ge", "Ge", "Ge", "Ge", "Ge", "Ge", "Ge", "Ge", "Ge", "Ge", "Ge", "Ge", "Ge", "Ge", "Ge", "Ge", "Ge", "Ge", "Ge", "Ge", "Ge", "Ge", "Ge", "Ge", "Ge", "Ge", "Ge", "Ge", "Ge", "Ge", "Ge", "Ge", "Ge", "Ge", "Ge", "Ge", "Ge", "Ge", "Ge", "Ge", "Ge", "Ge", "Ge", "Ge", "Pd", "Pd", "Pd", "Ge", "Pd", "Pd", "Pd", "Ge", "Pd", "Pd", "Ge", "Ge", "V", "V", "V", "Pd", "Pd", "Pd", "Pd", "Pd", "Pd", "V", "V", "Pd", "Pd", "Pd", "V", "V", "V", "Pd", "Pd", "Pd", "Pd", "Pd", "Pd", "V", "V", "V", "Pd", "Pd", "Pd", "Pd", "Pd", "Pd", "V", "V", "V", "Pd", "Pd", "Pd"], "cartesian_positions_angstrom": [[6.701, 1.228, -14.696], [3.936, 3.949, -14.652], [1.32, 1.102, -14.53], [1.299, 6.473, -14.436], [3.866, 6.501, -14.446], [6.49, 3.788, -14.425], [1.237, 3.826, -14.445], [6.736, 6.644, -14.279], [4.032, 1.335, -14.202], [8.046, 0.368, -12.57], [5.014, 7.695, -12.552], [2.546, 5.052, -12.364], [7.859, 3.936, -12.38], [2.472, 7.703, -12.208], [3.943, 3.033, -12.2], [5.369, 5.25, -12.25], [6.154, 2.004, -12.202], [1.623, 2.296, -12.033], [8.053, 6.18, -11.585], [1.938, 6.04, -10.081], [6.189, 6.003, -9.988], [2.672, 1.998, -9.814], [5.284, 2.026, -9.843], [2.056, 4.046, -8.569], [5.926, 8.007, -8.574], [2.057, 7.986, -8.553], [5.945, 4.02, -8.529], [8.0, 0.028, -7.195], [-0.002, 3.999, -7.173], [3.995, 4.083, -7.053], [4.003, 7.979, -7.054], [4.011, 6.028, -5.615], [4.008, 2.015, -5.691], [-0.004, 6.028, -5.74], [0.001, 2.005, -5.705], [6.02, 2.007, -4.257], [6.02, 6.02, -4.257], [2.007, 2.007, -4.257], [2.007, 6.02, -4.257], [6.02, 4.013, -2.838], [6.02, 8.027, -2.838], [2.007, 4.013, -2.838], [2.007, 8.027, -2.838], [0.0, 0.0, -1.419], [0.0, 4.013, -1.419], [4.013, 0.0, -1.419], [4.013, 4.013, -1.419], [0.0, 2.007, 0.0], [0.0, 6.02, 0.0], [4.013, 2.007, 0.0], [4.013, 6.02, 0.0], [2.007, 6.02, 1.419], [2.007, 2.007, 1.419], [6.02, 6.02, 1.419], [6.02, 2.007, 1.419], [2.007, 8.027, 2.838], [2.007, 4.013, 2.838], [6.02, 8.027, 2.838], [6.02, 4.013, 2.838], [4.013, 4.013, 4.257], [4.013, 0.0, 4.257], [8.027, 4.013, 4.257], [8.027, 0.0, 4.257], [4.004, 6.023, 5.682], [3.985, 1.993, 5.647], [8.018, 6.039, 5.689], [8.055, 1.988, 5.732], [5.958, 2.047, 7.094], [2.0, 6.029, 7.138], [6.007, 6.1, 7.141], [2.075, 1.924, 7.225], [5.996, 4.081, 8.535], [1.946, 4.029, 8.585], [5.917, 0.086, 8.611], [2.198, 7.924, 8.756], [3.993, 5.749, 9.12], [3.992, 2.757, 9.241], [7.932, 3.161, 9.718], [-0.008, 0.473, 9.894], [4.134, 0.219, 10.34], [5.644, 4.316, 11.011], [2.382, 4.402, 11.058], [-0.001, 4.881, 11.393], [6.61, 7.128, 11.483], [1.435, 1.811, 11.569], [4.033, 6.213, 11.615], [3.956, 2.262, 11.71], [1.356, 7.109, 11.67], [6.545, 1.802, 11.734], [5.404, 0.531, 13.474], [2.814, 0.41, 13.429], [7.983, 3.29, 13.419], [8.018, 0.506, 13.481], [2.646, 5.693, 13.56], [5.453, 5.864, 13.599], [5.292, 3.168, 13.577], [0.09, 5.971, 13.613], [2.595, 3.113, 13.734], [1.263, 4.463, 15.511], [3.996, 1.745, 15.486], [6.708, 7.2, 15.506], [4.049, 7.143, 15.57], [6.675, 4.512, 15.562], [1.344, 1.816, 15.481], [6.726, 1.882, 15.486], [1.424, 7.204, 15.502], [4.039, 4.516, 15.56], [8.019, 3.136, 17.467], [2.678, 0.489, 17.47], [5.367, 5.817, 17.484], [2.696, 5.848, 17.509], [5.367, 3.148, 17.516], [8.059, 0.51, 17.48], [5.412, 0.522, 17.5], [0.054, 5.886, 17.497], [2.727, 3.204, 17.495], [6.656, 1.824, 19.501], [1.392, 7.175, 19.447], [4.032, 4.509, 19.504], [1.394, 4.529, 19.41], [4.03, 1.863, 19.418], [6.746, 7.188, 19.45], [4.064, 7.209, 19.456], [6.762, 4.496, 19.448], [1.349, 1.89, 19.455]]}}, {"contact_face": "(001)", "contact_strains_percent": [4.7, 0.0], "area_angstrom2": 96.6, "formula": "Ge90Pd76V27", "electron_barrier_eV": 0.57, "hole_barrier_eV": 0.08, "interface_energy_J_per_m2": 0.06, "rough_electron_barriers_at_the_semiconductors_upper_and_lower_faces_from_the_field_in_its_middle_eV": [0.71, 0.43], "depth_of_the_deepest_atom_whose_bonding_differs_from_the_bulks_angstrom": 4.4, "k_mesh": [4, 2, 1], "largest_force_eV_per_angstrom": 0.071, "relaxation_settled": true, "thickest_mixed_layer_angstrom": 3.2, "contact_atoms": 103, "contact_atoms_over_3.6_angstrom_from_the_semiconductors": 52, "structure_from_the_learned_potential": {"lattice_angstrom": [[8.027, 0.0, 0.0], [0.0, 12.04, 0.0], [-3.554, -1.361, 36.107]], "species": ["V", "V", "V", "V", "V", "V", "V", "V", "V", "Pd", "Pd", "Pd", "Pd", "Pd", "Pd", "Pd", "Pd", "Pd", "Ge", "Ge", "Pd", "Pd", "Pd", "Pd", "Pd", "Pd", "Pd", "Ge", "Ge", "Ge", "Ge", "Pd", "Pd", "Pd", "Ge", "Ge", "Ge", "Ge", "Ge", "Ge", "Pd", "Ge", "Ge", "Ge", "Ge", "Ge", "Ge", "Ge", "Ge", "Ge", "Ge", "Ge", "Ge", "Ge", "Ge", "Ge", "Ge", "Ge", "Ge", "Ge", "Ge", "Ge", "Ge", "Ge", "Ge", "Ge", "Ge", "Ge", "Ge", "Ge", "Ge", "Ge", "Ge", "Ge", "Ge", "Ge", "Ge", "Ge", "Ge", "Ge", "Ge", "Ge", "Ge", "Ge", "Ge", "Ge", "Ge", "Ge", "Ge", "Ge", "Ge", "Ge", "Ge", "Ge", "Ge", "Ge", "Ge", "Ge", "Ge", "Ge", "Ge", "Ge", "Ge", "Ge", "Ge", "Ge", "Ge", "Ge", "Ge", "Ge", "Ge", "Pd", "Pd", "Ge", "Ge", "Pd", "Pd", "Pd", "Pd", "Pd", "Pd", "Pd", "Pd", "Ge", "Ge", "Pd", "Ge", "Ge", "Ge", "Ge", "Pd", "Pd", "Pd", "Pd", "Pd", "Pd", "Pd", "Pd", "Pd", "V", "V", "V", "V", "V", "V", "V", "V", "V", "Pd", "Pd", "Pd", "Pd", "Pd", "Pd", "Pd", "Pd", "Pd", "Pd", "Pd", "Pd", "Pd", "Pd", "Pd", "Pd", "Pd", "Pd", "V", "V", "V", "V", "V", "V", "V", "V", "V", "Pd", "Pd", "Pd", "Pd", "Pd", "Pd", "Pd", "Pd", "Pd", "Pd", "Pd", "Pd", "Pd", "Pd", "Pd", "Pd", "Pd", "Pd"], "cartesian_positions_angstrom": [[6.935, 5.368, -14.125], [1.595, 9.312, -14.077], [2.474, 6.773, -14.09], [0.65, 0.065, -14.035], [7.769, 2.825, -14.047], [6.064, 8.119, -13.982], [3.352, 4.009, -13.945], [5.144, 10.801, -13.935], [4.194, 1.323, -13.926], [0.296, 7.379, -12.748], [2.744, 11.327, -12.66], [7.488, 10.13, -12.663], [1.106, 4.76, -12.657], [1.831, 2.049, -12.631], [4.749, 6.078, -12.637], [6.55, 0.782, -12.623], [3.787, 8.708, -12.599], [5.591, 3.388, -12.607], [6.85, 5.366, -11.511], [2.73, 6.665, -11.357], [5.171, 10.757, -11.243], [4.116, 1.359, -11.249], [6.267, 8.006, -11.096], [3.298, 4.134, -11.14], [0.673, 0.084, -10.916], [1.389, 9.05, -10.856], [7.826, 3.109, -10.796], [2.933, 10.814, -10.245], [6.278, 1.333, -10.172], [7.296, 10.036, -10.121], [2.046, 2.178, -10.065], [0.678, 6.285, -10.086], [3.885, 8.481, -9.76], [5.122, 5.723, -9.694], [1.56, 4.418, -8.812], [6.198, 3.698, -8.81], [5.992, 7.728, -8.584], [1.739, 7.936, -8.589], [6.188, 11.643, -8.45], [2.206, 0.232, -8.406], [4.157, 2.219, -8.373], [3.827, 4.618, -7.807], [3.893, 8.035, -7.162], [7.921, 4.001, -7.061], [7.898, 8.062, -7.041], [4.196, 11.985, -6.953], [0.131, 0.035, -7.058], [4.056, 2.128, -5.785], [3.999, 6.007, -5.743], [3.999, 9.956, -5.654], [0.006, 2.02, -5.645], [-0.021, 6.022, -5.667], [0.01, 10.075, -5.652], [6.02, 10.033, -4.257], [6.02, 2.007, -4.257], [6.02, 6.02, -4.257], [2.007, 10.033, -4.257], [2.007, 2.007, -4.257], [2.007, 6.02, -4.257], [6.02, 12.04, -2.838], [6.02, 4.013, -2.838], [6.02, 8.027, -2.838], [2.007, 12.04, -2.838], [2.007, 4.013, -2.838], [2.007, 8.027, -2.838], [0.0, 8.027, -1.419], [0.0, 0.0, -1.419], [0.0, 4.013, -1.419], [4.013, 8.027, -1.419], [4.013, 0.0, -1.419], [4.013, 4.013, -1.419], [0.0, 10.033, 0.0], [0.0, 2.007, 0.0], [0.0, 6.02, 0.0], [4.013, 10.033, 0.0], [4.013, 2.007, 0.0], [4.013, 6.02, 0.0], [2.007, 6.02, 1.419], [2.007, 10.033, 1.419], [2.007, 2.007, 1.419], [6.02, 6.02, 1.419], [6.02, 10.033, 1.419], [6.02, 2.007, 1.419], [2.007, 8.027, 2.838], [2.007, 12.04, 2.838], [2.007, 4.013, 2.838], [6.02, 8.027, 2.838], [6.02, 12.04, 2.838], [6.02, 4.013, 2.838], [4.013, 4.013, 4.257], [4.013, 8.027, 4.257], [4.013, 0.0, 4.257], [8.027, 4.013, 4.257], [8.027, 8.027, 4.257], [8.027, 0.0, 4.257], [4.016, 6.031, 5.633], [4.016, 10.034, 5.675], [4.006, 2.007, 5.699], [7.939, 5.996, 5.719], [8.063, 10.034, 5.702], [8.035, 2.01, 5.732], [2.0, 5.957, 7.01], [6.038, 9.913, 7.096], [2.061, 10.031, 7.153], [5.911, 5.914, 7.215], [2.012, 1.99, 7.191], [6.012, 2.166, 7.172], [2.19, 7.916, 8.44], [5.665, 12.002, 8.4], [2.718, 4.136, 8.495], [6.174, 7.967, 8.676], [5.26, 4.039, 8.604], [3.81, 1.438, 9.065], [2.056, 11.812, 8.884], [7.518, 4.183, 9.574], [4.11, 6.687, 9.561], [1.252, 2.49, 9.692], [6.736, 10.316, 9.76], [3.548, 9.678, 9.787], [0.348, 7.614, 9.945], [6.446, 1.772, 9.911], [0.712, 11.886, 10.904], [3.412, 4.087, 10.904], [1.412, 9.539, 11.171], [4.315, 1.805, 11.441], [5.966, 7.982, 11.251], [2.404, 6.335, 11.337], [6.913, 5.712, 11.46], [5.106, 10.265, 11.631], [7.938, 2.017, 11.814], [5.954, 3.484, 12.478], [3.336, 8.52, 12.517], [0.924, 4.576, 12.57], [6.08, 0.416, 12.54], [3.128, 11.47, 12.563], [2.188, 2.064, 12.619], [7.45, 10.022, 12.642], [0.507, 7.431, 12.675], [4.65, 5.984, 12.622], [0.668, 0.093, 13.938], [6.02, 8.025, 13.971], [3.398, 4.012, 13.96], [1.557, 9.621, 14.103], [6.94, 5.565, 14.127], [2.472, 6.472, 14.133], [4.262, 1.491, 14.143], [5.127, 10.512, 14.191], [7.848, 2.561, 14.218], [2.042, 2.028, 15.333], [6.451, 0.654, 15.287], [2.942, 11.435, 15.289], [1.106, 4.658, 15.308], [5.641, 3.402, 15.264], [0.274, 7.437, 15.331], [4.709, 6.04, 15.311], [7.374, 10.072, 15.325], [3.742, 8.659, 15.266], [7.8, 2.672, 16.788], [4.288, 1.393, 16.763], [0.683, 12.07, 16.722], [6.958, 5.406, 16.745], [3.379, 4.037, 16.706], [6.022, 8.062, 16.715], [2.454, 6.68, 16.75], [5.112, 10.702, 16.774], [1.607, 9.43, 16.746], [5.598, 3.422, 18.063], [2.023, 2.014, 18.071], [6.482, 0.646, 18.081], [4.702, 6.043, 18.046], [1.141, 4.656, 18.063], [3.802, 8.67, 18.068], [0.244, 7.45, 18.064], [2.905, 11.45, 18.078], [7.374, 10.062, 18.066], [7.817, 2.699, 19.416], [4.256, 1.368, 19.417], [0.672, 12.059, 19.39], [6.966, 5.41, 19.381], [3.359, 4.013, 19.362], [6.053, 8.062, 19.383], [2.455, 6.705, 19.39], [5.128, 10.73, 19.42], [1.593, 9.409, 19.394], [5.622, 3.389, 20.79], [1.983, 2.003, 20.822], [6.487, 0.695, 20.821], [4.694, 6.042, 20.734], [1.141, 4.7, 20.802], [3.806, 8.714, 20.792], [0.289, 7.418, 20.824], [2.894, 11.401, 20.828], [7.377, 10.06, 20.804]]}, "structure_relaxed_in_r2scan": {"lattice_angstrom": [[8.027, 0.0, 0.0], [0.0, 12.04, 0.0], [-3.528, -1.333, 36.119]], "species": ["V", "V", "V", "V", "V", "V", "V", "V", "V", "Pd", "Pd", "Pd", "Pd", "Pd", "Pd", "Pd", "Pd", "Pd", "Ge", "Ge", "Pd", "Pd", "Pd", "Pd", "Pd", "Pd", "Pd", "Ge", "Ge", "Ge", "Ge", "Pd", "Pd", "Pd", "Ge", "Ge", "Ge", "Ge", "Ge", "Ge", "Pd", "Ge", "Ge", "Ge", "Ge", "Ge", "Ge", "Ge", "Ge", "Ge", "Ge", "Ge", "Ge", "Ge", "Ge", "Ge", "Ge", "Ge", "Ge", "Ge", "Ge", "Ge", "Ge", "Ge", "Ge", "Ge", "Ge", "Ge", "Ge", "Ge", "Ge", "Ge", "Ge", "Ge", "Ge", "Ge", "Ge", "Ge", "Ge", "Ge", "Ge", "Ge", "Ge", "Ge", "Ge", "Ge", "Ge", "Ge", "Ge", "Ge", "Ge", "Ge", "Ge", "Ge", "Ge", "Ge", "Ge", "Ge", "Ge", "Ge", "Ge", "Ge", "Ge", "Ge", "Ge", "Ge", "Ge", "Ge", "Ge", "Ge", "Ge", "Pd", "Pd", "Ge", "Ge", "Pd", "Pd", "Pd", "Pd", "Pd", "Pd", "Pd", "Pd", "Ge", "Ge", "Pd", "Ge", "Ge", "Ge", "Ge", "Pd", "Pd", "Pd", "Pd", "Pd", "Pd", "Pd", "Pd", "Pd", "V", "V", "V", "V", "V", "V", "V", "V", "V", "Pd", "Pd", "Pd", "Pd", "Pd", "Pd", "Pd", "Pd", "Pd", "Pd", "Pd", "Pd", "Pd", "Pd", "Pd", "Pd", "Pd", "Pd", "V", "V", "V", "V", "V", "V", "V", "V", "V", "Pd", "Pd", "Pd", "Pd", "Pd", "Pd", "Pd", "Pd", "Pd", "Pd", "Pd", "Pd", "Pd", "Pd", "Pd", "Pd", "Pd", "Pd"], "cartesian_positions_angstrom": [[6.913, 5.337, -14.13], [1.565, 9.288, -14.06], [2.449, 6.837, -14.102], [0.632, -0.042, -14.001], [7.768, 2.852, -14.073], [6.04, 7.999, -13.994], [3.33, 3.929, -13.956], [5.115, 10.891, -13.927], [4.198, 1.269, -13.915], [0.277, 7.328, -12.751], [2.738, 11.288, -12.657], [7.41, 10.072, -12.653], [1.089, 4.711, -12.689], [1.758, 1.983, -12.618], [4.652, 5.966, -12.659], [6.581, 0.814, -12.596], [3.806, 8.71, -12.607], [5.623, 3.376, -12.602], [6.82, 5.403, -11.546], [2.735, 6.711, -11.366], [5.134, 10.803, -11.204], [4.101, 1.368, -11.304], [6.194, 7.936, -11.128], [3.228, 4.094, -11.077], [0.632, -0.018, -10.944], [1.339, 9.006, -10.882], [7.891, 3.235, -10.659], [2.866, 10.77, -10.252], [6.248, 1.471, -10.2], [7.224, 9.942, -10.121], [2.03, 2.055, -10.098], [0.707, 6.188, -10.131], [3.858, 8.486, -9.745], [5.082, 5.729, -9.71], [1.594, 4.382, -8.801], [6.189, 3.743, -8.771], [5.993, 7.703, -8.58], [1.719, 7.852, -8.624], [6.224, 11.712, -8.532], [2.23, 0.186, -8.384], [4.157, 2.184, -8.356], [3.855, 4.543, -7.752], [3.893, 8.039, -7.171], [7.932, 4.015, -7.044], [7.908, 8.038, -7.049], [4.257, 11.97, -6.963], [0.131, 0.012, -7.057], [4.051, 2.093, -5.768], [4.0, 6.022, -5.739], [3.999, 9.95, -5.658], [0.012, 2.011, -5.649], [-0.016, 6.026, -5.648], [0.008, 10.047, -5.653], [6.02, 10.033, -4.257], [6.02, 2.007, -4.257], [6.02, 6.02, -4.257], [2.007, 10.033, -4.257], [2.007, 2.007, -4.257], [2.007, 6.02, -4.257], [6.02, 12.04, -2.838], [6.02, 4.013, -2.838], [6.02, 8.027, -2.838], [2.007, 12.04, -2.838], [2.007, 4.013, -2.838], [2.007, 8.027, -2.838], [0.0, 8.027, -1.419], [0.0, 0.0, -1.419], [0.0, 4.013, -1.419], [4.013, 8.027, -1.419], [4.013, 0.0, -1.419], [4.013, 4.013, -1.419], [0.0, 10.033, 0.0], [0.0, 2.007, 0.0], [0.0, 6.02, 0.0], [4.013, 10.033, 0.0], [4.013, 2.007, 0.0], [4.013, 6.02, 0.0], [2.007, 6.02, 1.419], [2.007, 10.033, 1.419], [2.007, 2.007, 1.419], [6.02, 6.02, 1.419], [6.02, 10.033, 1.419], [6.02, 2.007, 1.419], [2.007, 8.027, 2.838], [2.007, 12.04, 2.838], [2.007, 4.013, 2.838], [6.02, 8.027, 2.838], [6.02, 12.04, 2.838], [6.02, 4.013, 2.838], [4.013, 4.013, 4.257], [4.013, 8.027, 4.257], [4.013, 0.0, 4.257], [8.027, 4.013, 4.257], [8.027, 8.027, 4.257], [8.027, 0.0, 4.257], [4.001, 6.03, 5.637], [4.0, 10.03, 5.649], [4.027, 1.994, 5.704], [7.943, 6.01, 5.71], [8.06, 10.046, 5.692], [7.949, 2.02, 5.726], [1.988, 6.064, 7.042], [6.01, 9.972, 7.071], [2.056, 10.03, 7.138], [5.914, 5.919, 7.191], [1.968, 2.008, 7.1], [5.972, 2.186, 7.269], [2.219, 8.006, 8.547], [5.217, 11.63, 8.798], [2.639, 4.168, 8.462], [6.09, 8.012, 8.664], [5.252, 4.078, 8.639], [3.834, 1.583, 9.062], [1.943, 11.999, 8.67], [7.488, 4.102, 9.656], [4.108, 6.607, 9.568], [1.253, 2.472, 9.648], [6.886, 10.216, 9.852], [4.022, 9.445, 9.702], [0.304, 7.669, 9.963], [6.521, 1.575, 9.723], [0.845, 11.891, 10.839], [3.422, 4.105, 10.844], [1.482, 9.551, 11.162], [4.325, 1.871, 11.455], [5.964, 7.961, 11.307], [2.475, 6.34, 11.427], [6.987, 5.735, 11.45], [5.168, 10.332, 11.67], [7.971, 1.978, 11.737], [6.058, 3.483, 12.431], [3.363, 8.547, 12.521], [0.913, 4.542, 12.598], [6.087, 0.512, 12.523], [3.12, 11.428, 12.636], [2.203, 2.03, 12.62], [7.51, 10.088, 12.672], [0.533, 7.446, 12.687], [4.703, 5.936, 12.65], [0.686, 0.088, 13.977], [6.044, 8.066, 13.984], [3.39, 4.028, 13.952], [1.598, 9.619, 14.126], [6.948, 5.575, 14.123], [2.491, 6.473, 14.141], [4.258, 1.489, 14.154], [5.147, 10.529, 14.191], [7.871, 2.509, 14.201], [2.055, 2.03, 15.345], [6.434, 0.62, 15.282], [2.972, 11.462, 15.334], [1.103, 4.634, 15.306], [5.663, 3.416, 15.224], [0.298, 7.447, 15.333], [4.729, 6.044, 15.322], [7.394, 10.064, 15.346], [3.747, 8.641, 15.278], [7.766, 2.653, 16.768], [4.335, 1.42, 16.767], [0.683, 12.078, 16.722], [6.988, 5.42, 16.73], [3.4, 4.037, 16.688], [6.036, 8.055, 16.724], [2.441, 6.654, 16.75], [5.104, 10.677, 16.79], [1.643, 9.45, 16.756], [5.611, 3.506, 18.068], [2.034, 2.008, 18.076], [6.49, 0.572, 18.099], [4.714, 6.039, 18.057], [1.15, 4.581, 18.06], [3.809, 8.6, 18.088], [0.259, 7.525, 18.078], [2.918, 11.528, 18.096], [7.383, 10.059, 18.087], [7.812, 2.666, 19.414], [4.28, 1.391, 19.435], [0.683, 12.052, 19.403], [7.006, 5.44, 19.387], [3.355, 4.011, 19.367], [6.058, 8.066, 19.405], [2.439, 6.679, 19.401], [5.118, 10.709, 19.45], [1.626, 9.443, 19.417], [5.65, 3.419, 20.781], [1.988, 2.006, 20.829], [6.486, 0.683, 20.849], [4.705, 6.035, 20.735], [1.127, 4.67, 20.812], [3.787, 8.679, 20.821], [0.317, 7.446, 20.844], [2.927, 11.435, 20.862], [7.381, 10.057, 20.822]]}}], "notes_on_the_results": {"notes": ["at hole barriers under 0.02 eV the Fermi level is inside r²SCAN's own valence band, whose holes may hold the barrier up", "in all of its cells the two crystals have mixed, so the interface isn't abrupt: the barrier there is that of the mixed layer found, and not of the contact's own crystal and face, and the interface energy includes the heat of that reaction, as far as this thin cell and short search let it go", "the search could add or remove atoms at the chemical potentials given, as if from a reservoir, and the interface energy includes what that gained; had the two crystals been their only source, with pure elements left over, the same cells would give 0.37 J/m², or less if those elements reacted in turn"]}, "run_times": ["structure search with the learned potential PET-MAD, 8 runs (90 to 193 atoms): 490 to 1,078 s each on 16 vCPUs (AMD EPYC).", "r²SCAN relaxation in our DFT code, 3 runs (125 to 142 atoms): 263 to 408 s each on 16 vCPUs (AMD EPYC, Intel Xeon).", "r²SCAN single point in our DFT code (142 atoms): 213 s on 60 vCPUs (AMD EPYC).", "r²SCAN single point in our DFT code, 2 runs (125 to 130 atoms): 206 to 391 s each on 16 vCPUs (AMD EPYC, Intel Xeon).", "r²SCAN relaxation in our DFT code (193 atoms): 769 s on 60 vCPUs (AMD EPYC).", "r²SCAN single point in our DFT code (193 atoms): 295 s on 60 vCPUs (AMD EPYC)."]}